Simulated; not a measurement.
{"film": "amorphous In–Ga–Zn oxide (In:Ga:Zn = 1:1:2)", "defect": "one H in an oxygen vacancy", "series": "Single H atoms in oxygen vacancies in amorphous In–Ga–Zn oxide (In:Ga:Zn = 1:1:2), from site to site", "method": "Plane-wave PAW DFT in our DFT code, at the one k-point (¼, ¼, ¼) and at the film's own fixed lattice. r²SCAN found the structures, with the middle of a smooth cutoff at 330 eV in the searches and then at 540 eV. HSE06, DD-PBE0 and HISS are single points at those structures, at 510 eV. DD-PBE0 has 1/ε∞ = 0.28 of exact exchange, by the film's calculated ε∞, and HISS is a double range-separated hybrid. An even number of electrons was relaxed without spin, and then tested for a lower magnetic state in r²SCAN, but in the hybrids only at saddles with a narrow gap. \"HSE06, relaxed\" is no single point, but has each structure converged again in HSE06. At each charge DFT relaxed starting structures about the site, and for a full shell that stayed there a learned potential proposed more. The lowest form at the site was taken, which needn't be the lowest in the cell. Where hops were searched, it then settled, step by step, into any lower minimum that it reaches with its electrons kept, either over less than 0.2 eV or, if that minimum is no hop away, by a way no higher than its lowest hop. Values are for the settled form unless they say otherwise. Only forms with the H on metal were searched, and a hydroxyl beside trapped electrons may lie lower. Further electrons count as the defect's if a metal within 4.2 Å of the H has a good share of them, so their trap may be a new bond beside it. Some starts at −1 moved metals or an O by 1 to 3 Å to make room for one, and how fast such a form arises is unknown. The learned potential followed up only the first round of those starts, and only where that gave a new or lower form. A formation energy has the Fermi level at the conduction edge, counts O from ½O₂ and H from ½H₂ at rest, and has Kumagai and Oba's correction for a charge's images. A level (q/q′) is the Fermi level at which those charges tie. Levels are counted from the same method's conduction edge in the perfect cell, with its atoms at rest, so a negative one is in the gap and a positive one in the band. That edge is at Γ, from a 2×2×2 mesh. Electrons that spread over more than a quarter of the atoms are the band's, and give no value. Atoms' shares and charges, lengths and harmonic wavenumbers are r²SCAN's. A free energy adds the ideal gas and three modes for each atom that comes or goes, and no other change in the film's vibrations or edges. To see whether the glass itself had relaxed, each full shell's form was undone, with any missing O put back in the best of up to 25 holes. A form one hop away wasn't, and may include such a gain. It's the end of one of the lowest few hops, and others may end lower. In, Ga and Zn count as bonded to O within 2.65, 2.35 and 2.5 Å, and to H within 2.45, 2.2 and 2.25. A bond to O is broken or made if it passes that by 0.15 Å on both sides. Coordinates are in Å from the O, the vacant site, the H or the middle of two H.", "film's_making": "The film is modelled by 8 cubic, periodic and stoichiometric cells of 162 atoms, with no surface and no hydrogen of their own. A learned potential cooled each from a melt, at 30 K/ps from 1,900 to 700 K, at no pressure. Most compositions were cooled more slowly, but those like this one then tend to crystallise. r²SCAN relaxed the cells to zero pressure, though a cube keeps a shear stress of about 1 GPa, and aged them: it put a vacancy (neutral, and +2) or a proton at each O, or a hydride beside each metal atom, relaxed, undid that and relaxed again, and kept any form that was over 0.04 eV lower with no O–O or metal–metal bond. A wider search can still find lower ones. A sputtered or ALD film isn't made so, and its structure may differ.", "known_errors": "At 34 sites r²SCAN's search was repeated with twice the effort and another seed. Of their 60 forms, 49 kept their energy within 0.05 eV. Seven came out lower, by up to 0.4 eV (about 30% of r²SCAN's gap), and four higher, by up to 0.75. Forms in five compositions were relaxed again in cells eight times as large, in r²SCAN at the lower cutoff and with no new search. Some bare vacancies then gave their electrons to the band, and fell by 0.4 to 1.5 eV (30% of r²SCAN's gap or more), so the small cell can hold forms that a film wouldn't. They were all three neutral ones whose filled level lay within 0.3 eV of the conduction edge, three of 13 from there to 0.7, and seven of nine at +1 within 0.6, but none of 13 deeper forms. With electrons kept at the defect, 39 levels moved by 0.05 eV (root mean square; 4% of that gap), and 81 formation energies by 0.06, but 20 others, in which more than five atoms move over 0.5 Å, by 0.18 (15%). At the same structures, 16 r²SCAN levels differed in VASP by 0.04 eV, and 40 formation energies by 0.07 (root mean squares; 3 and 5% of the gap). From each method's conduction edge, 29 levels lay on average 0.57 eV higher in r²SCAN than in the RPA with G₀W₀'s edge, and 0.40 higher in HSE06 (19 and 14% of G₀W₀'s gap). DD-PBE0's and HISS's differed from the RPA's by 2 and 5% of it (root mean squares), though their gaps are 17% wider. Those tests were made before starts that rearrange the film were added at −1. With about twice the starts, that form's energy then stayed within 0.05 eV at 11 of 16 sites, fell at two, by up to 0.7 eV (about half of r²SCAN's gap), and rose at three, by up to 0.5. In cells eight times as large, 20 forms with two electrons trapped beside one H were relaxed again too. Five of the nine whose filled level lay over r²SCAN's conduction edge or within 0.3 eV of it gave them to the band, but none of 11 deeper ones. With their electrons kept, their levels moved by 0.05 eV (root mean square; 3% of r²SCAN's gap). ", "lab_check": "We found no measured thermodynamic level or formation energy of this defect in an amorphous film, so those and their trends with composition are unchecked. In crystalline ZnO, r²SCAN makes H on an O site a shallow donor, as is observed. Five of hydrogen's harmonic wavenumbers in crystalline ZnO and In₂O₃ were 5.3% from measured ones in r²SCAN (root mean square, with the stretches' anharmonicity taken out), which just misses our bar of 5%. This defect's two were 8% low and 5% high. HSE06's gap of amorphous InGaZnO₄ is 21% under measured ones, and DD-PBE0's and HISS's are 8 to 9% over.", "cell": {"atoms": "In18 Ga18 Zn36 O90", "side_Å": 12.83, "film's_density_g/cm³": 5.67}, "site": "cell 5, site 118 (InGaZn), an O that was chosen at random, apart from its cell's others", "that_O_in_the_perfect_film": {"its_metals_(and_how_many_O_each_has)": "Ga at 1.78 Å (4 O), In at 2.05 Å (5 O), Zn at 2.10 Å (5 O)", "Bader_charge_e": -1.28, "electron's_potential_energy_over_the_mean_at_O_eV": 0.52, "atoms_within_3.5_Å_xyz": "O 0.00 0.00 0.00; Ga -0.54 1.69 -0.15; In -0.24 -1.81 -0.94; Zn -1.46 -0.38 1.47; O 1.00 -2.46 0.65; O -2.13 -1.78 0.18; O -1.21 2.04 1.56; O -2.30 1.50 -0.91; O -0.35 -0.48 3.06; O 2.31 1.66 1.28; O -1.46 -1.15 -2.56; Zn -2.80 -0.42 -1.45; Zn 1.07 -1.78 2.48; O 0.44 3.22 -0.43"}, "cell's_gap_eV": {"r²SCAN": 1.43, "HSE06": 2.56, "DD-PBE0": 3.55, "HISS": 3.47, "HSE06, relaxed": 2.6}, "calculated_static_permittivity_in_the_correction": 11.5, "charges": [{"charge": "+1", "starting_structures": "28", "hydrogen_is": "H on metal", "hydrogen": [{"nearest_O_Å": 2.825, "its_metals": "Ga at 1.60 Å (3 O), In at 2.10 Å (4 O)", "Bader_charge_e": -0.42}], "from_the_chosen_site_Å": 0.86, "film's_change": {"furthest_move": "O by 0.50 Å"}, "atoms_within_3.5_Å_xyz": "H 0.00 0.00 0.00; Ga -0.73 1.34 0.50; In -0.52 -2.03 -0.21; O -2.54 1.23 -0.16; O 0.82 -2.37 1.33; O -1.76 -1.38 -1.76; O -1.34 1.37 2.22; O 0.15 2.95 0.35; O 1.96 1.39 2.01; O -2.30 -1.88 1.01; O 2.52 1.45 -1.35; Zn -1.95 -0.62 2.48; Ga 2.95 1.30 0.46; Zn -3.14 -0.63 -0.71", "H's_wavenumbers_cm⁻¹": [1708, 777, 601], "formation_energy_eV": {"r²SCAN": 2.47, "HSE06": 2.57, "DD-PBE0": 3.02, "HISS": 3.18, "HSE06, relaxed": 2.59}, "of_which_the_images'_correction_in_r²SCAN_eV": 0.13, "to_add_for_a_free_energy_eV": {"for its O, against 0.2 bar of O₂": {"100 °C": -0.39}, "for its H, against 0.05 bar of H₂": {"100 °C": 0.31}, "note": "Those two gases can't be in equilibrium together. In H₂, water sets a far lower potential for O, which wasn't calculated."}}, {"charge": "0", "starting_structures": "11, of which 4 gave electrons to the conduction band", "hydrogen_is": "H on metal", "hydrogen": [{"nearest_O_Å": 2.805, "its_metals": "Ga at 1.58 Å (3 O), In at 2.18 Å (3 O)", "Bader_charge_e": -0.39}], "trapped_electrons": {"of_the_highest_filled_level": "In with 3 O has 30% (and gains 0.55 e)"}, "from_the_chosen_site_Å": 0.98, "film's_change": {"furthest_move": "O by 1.33 Å", "move_over_0.5_Å": "2 O and 2 Zn", "bonds_broken": "1 In–O and 2 Zn–O", "bonds_made": "3 Zn–O"}, "trapped_electrons'_Kohn–Sham_level_eV": {"r²SCAN": -0.05, "HSE06": -0.54, "DD-PBE0": -1.39, "HISS": -1.0, "HSE06, relaxed": -0.62}, "formation_energy_eV": {"r²SCAN": 3.99, "HSE06": 3.96, "DD-PBE0": 4.05, "HISS": 4.41, "HSE06, relaxed": 3.96}}, {"charge": "−1", "starting_structures": "109, of which 59 gave electrons to the conduction band, 4 trapped their charge elsewhere in the film and 6 went to another place or bonding", "hydrogen_is": "H on metal", "hydrogen": [{"nearest_O_Å": 2.718, "its_metals": "Ga at 1.54 Å (3 O)", "Bader_charge_e": -0.39}], "trapped_electrons": {"of_the_highest_filled_level": "In with 3 O has 29% (and gains 0.91 e), Zn with 4 O has 8% (and gains 0.13 e)", "closest_of_those_metals": "In–Zn at 2.69 Å, against 2.95 in the perfect film"}, "from_the_chosen_site_Å": 1.35, "film's_change": {"furthest_move": "O by 1.52 Å", "move_over_0.5_Å": "3 O and 2 Zn", "bonds_broken": "1 In–O and 2 Zn–O", "bonds_made": "3 Zn–O"}, "atoms_within_3.5_Å_xyz": "H 0.00 0.00 0.00; Ga -1.07 0.95 0.56; In -0.99 -2.36 -0.05; O 2.19 1.03 -1.24; O -0.30 2.65 0.55; Ga 2.52 0.87 0.59; O 1.59 1.01 2.17; O -2.89 0.71 -0.08; O -1.72 0.92 2.30; O 0.38 -2.88 1.51", "H's_wavenumbers_cm⁻¹": [1977, 668, 480], "trapped_electrons'_Kohn–Sham_level_eV": {"r²SCAN": 0.12, "HSE06": -0.34, "DD-PBE0": -1.16, "HISS": -0.69}, "formation_energy_eV": {"r²SCAN": 4.37, "HSE06": 4.09, "DD-PBE0": 3.77, "HISS": 4.25}, "of_which_the_images'_correction_in_r²SCAN_eV": 0.09, "to_add_for_a_free_energy_eV": {"for its O, against 0.2 bar of O₂": {"100 °C": -0.39}, "for its H, against 0.05 bar of H₂": {"100 °C": 0.3}, "note": "Those two gases can't be in equilibrium together. In H₂, water sets a far lower potential for O, which wasn't calculated."}}], "level_(+1/−1)_from_the_conduction_edge_eV": {"r²SCAN": 0.95, "HSE06": 0.76, "DD-PBE0": 0.37, "HISS": 0.53}, "stable_charge_at_the_conduction_edge,_before_any_hop": {"r²SCAN": "+1", "HSE06": "+1", "DD-PBE0": "+1", "HISS": "+1"}, "those_methods_agree_on_it": true, "formation_energy_of_this_site's_vacancy_with_no_H,_before_any_settling_elsewhere,_by_charge_eV": {"+2": {"r²SCAN": 3.7, "HSE06": 3.94, "DD-PBE0": 4.82, "HISS": 5.0, "HSE06, relaxed": 3.99}, "0": {"r²SCAN": 2.98, "HSE06": 2.82, "DD-PBE0": 2.91, "HISS": 3.28, "HSE06, relaxed": 2.82}}, "energy_of_filling_it_from_H₂,_for_each_H,_with_electrons_at_the_conduction_edge_eV": {"from charge 0 to +1": {"r²SCAN": -0.5, "HSE06": -0.26, "DD-PBE0": 0.12, "HISS": -0.1, "HSE06, relaxed": -0.23}, "from charge +2 to +1": {"r²SCAN": -1.23, "HSE06": -1.37, "DD-PBE0": -1.8, "HISS": -1.82, "HSE06, relaxed": -1.39}}, "notes": ["At charge 0, in r²SCAN and HSE06, the highest filled level lies over the conduction edge or within 0.6 eV of it, so in a larger cell the band may take its electrons.", "At charge −1, in r²SCAN, the highest filled level lies over the conduction edge or within 0.3 eV of it, so in a larger cell the band may take its electrons.", "At charge −1, relaxing in HSE06 led to another structure, with a move of 0.6 Å, so that has no value."], "note_on_the_runs": "A run of rough relaxations has up to four, with the time of all and the steps of the longest.", "run_times": ["rough r²SCAN relaxations of a search, in our DFT code, 13 runs (162 atoms): 54 to 369 s each on 8 vCPUs (AMD EPYC, Intel Xeon).", "relaxations with a learned potential, and not DFT, 2 runs (162 atoms): 6 s each on one shared H100.", "rough r²SCAN relaxations of a search, in our DFT code, 58 runs (162 atoms): 112 to 1,628 s each on 4 vCPUs (AMD EPYC, AMD EPYC 9755, Intel Xeon).", "r²SCAN relaxation and single point, in our DFT code, 6 runs (162 atoms): 205 to 508 s each on 8 vCPUs (AMD EPYC, AMD EPYC 9755, Intel Xeon).", "single points in HSE06, DD-PBE0, HISS, with the search for lower states, in our DFT code, 3 runs (162 atoms): 41 to 74 s each on one H100.", "HSE06 relaxation and single point, in our DFT code, 3 runs (162 atoms): 27 to 39 s each on one H100.", "single points in HSE06, DD-PBE0, HISS, with the search for lower states, in our DFT code, 2 runs (162 atoms): 36 to 43 s each on one H200.", "HSE06 relaxation and single point, in our DFT code, 2 runs (162 atoms): 22 to 26 s each on one H200.", "r²SCAN force constants by finite differences, in our DFT code, 3 runs (162 atoms): 222 to 334 s each on 8 vCPUs (AMD EPYC, AMD EPYC 9755).", "the molecule O₂ in each method, in our DFT code (2 atoms): 54 s on one H200.", "the molecule H₂ in each method, in our DFT code (2 atoms): 43 s on one H200.", "single points in r²SCAN, HSE06, DD-PBE0, HISS, with the search for lower states, in our DFT code (162 atoms): 134 s on one H200.", "single points in HSE06, with the search for lower states, in our DFT code (162 atoms): 33 s on one H200."]}